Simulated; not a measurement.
{"formula": "GeO2", "space_group": "P4_2/mnm", "property": "band gap under pressure", "method": {"name": "r²SCAN, from cells of slightly less and more volume with the shape and atoms relaxed, at 0 K", "program": "dft", "known_error": "In our tests of r²SCAN on nine mostly stiff crystals without moments, the gap's dE/d ln V was on average 1.0 eV from the measured one and its dE/dP 7 meV per GPa, though a soft crystal's error per GPa can be many times that."}, "notes": ["The remaining notes are on the crystal's structure and ground state.", "The gap in r²SCAN is typically 20 to 30% too narrow, by our tests."], "structure": {"cell": {"a": 4.411, "c": 2.87}, "sites": [["Ge", "2a", 0, 0, 0], ["O", "4f", 0.306, 0.306, 0]], "relaxed_in": "r²SCAN", "starting_structure": "a calculated one from the Materials Project"}, "values": {"gap_slope_with_pressure_meV_per_GPa": 50.7, "gap_slope_with_log_volume_eV": -12.4, "least_direct_gap_slope_with_log_volume_eV": -12.4, "hydrostatic_bulk_modulus_GPa": 245}, "measured": ["The measured bulk modulus is 259 GPa (quoted by Kumar et al., arXiv:2609.09469, 2026).", "Crystals usually soften as they warm, so a modulus that is measured at room temperature tends to lie below the true one at 0 K.", "Measured: bulk modulus 258 GPa (rutile, K' assumed 7).", "Measured: bulk modulus 247 GPa (powder, diamond-anvil X-ray diffraction)."], "ground_state": {"method": "r²SCAN", "program": "dft", "energy_above_hull_meV_per_atom": 0, "band_gap_eV": 2.51, "magnetic_order": "none"}, "notes_on_the_results": {"notes": ["With 2% less and more volume (steps of 0.02 in ln V), and the shape and atoms relaxed, the pressure changes by +5.18 and −4.60 GPa, which is a bulk modulus of 245 GPa. Each 1% of volume changes a by 0.42% and c by 0.15%.", "The r²SCAN gap changes by +256 meV when squeezed and by −241 meV when stretched, so dE/d ln V is −12.41 eV and dE/dP is 50.7 meV per GPa.", "The gap stays direct, so the least direct gap has nearly the same slope.", "The remaining notes are on the crystal's structure and ground state.", "The crystal's relaxation began in space group Pnnm with 6 atoms in the primitive cell, and ended within 0.03 Å of the higher symmetry of space group P4_2/mnm."]}, "run_times": {"this_property": ["r²SCAN relaxation in a fixed cell, 5 runs (6 atoms, 648 k-points): from 4 s (1 step) to 14 s (3 steps) on 4 vCPUs, summing to 47 s.", "r²SCAN single point with band energies, 3 runs (6 atoms): from 5 s (160 k-points, bands at 57 k-points) to 5 s (144 k-points, bands at 60 k-points) on 4 vCPUs (AMD EPYC), summing to 15 s.", "Together these used 4.1 vCPU-minutes."]}}